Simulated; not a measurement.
{"formula": "VMoP", "space_group": "Pnma", "property": "relaxed structure and formation energy", "method": {"name": "r²SCAN", "program": "dft", "known_error": "On compounds other than oxides and halides in our tests, it missed measured formation enthalpies by 0.06 eV per atom and volumes by 1.6% on average. Its competing phases and elements may have used any of our builds. Put on one zero, their energies agreed within 0.13 meV per atom in nine of ten, but about one magnetic run in fifty ended in another state."}, "notes": ["A learned potential took the relaxation's first steps, and DFT finished it. No distortion of lower symmetry was looked for, except any that an order of spins or orbitals brings, so the crystal may be unstable against one.", "The hull is built from a list of measured and predicted phases of these elements, in the same method. Most of those were relaxed by a learned potential and then loosely by DFT, which in a few left the potential's cell as it was.", "In our tests the cohesive energies of 22 transition metals missed by 0.4 eV per atom on average, and a compound carries its elements' errors in proportion.", "The states at the Fermi level are averaged over about 0.1 eV.", "The formation energy is relative to bcc V, bcc Mo and black P (measured enthalpies usually start from red P or else from white P, which lies higher).", "Our list of phases has no other structure of this formula, so none was compared."], "values": {"formation_energy_eV_per_atom": -0.65, "energy_above_hull_meV_per_atom": 32, "cohesive_energy_eV_per_atom": 5.21, "band_gap_eV": 0.0, "states_at_fermi_level_per_eV_per_atom": 0.82, "unenhanced_sommerfeld_coefficient_mJ_per_K2_per_mol_of_atoms": 1.94, "density_g_per_cm3": 7.46, "volume_Å3_per_atom": 13.19, "magnetic_order": "none", "dimensions_of_bonding": 3, "is_polar": false, "nearest_neighbours_Å": {"V–P": 2.32, "Mo–P": 2.5}, "neighbours": {"V": "4 P (2 at 2.32, 1 at 2.37 and 1 at 2.51 Å), 4 V (2 at 2.56 and 2 at 3.25 Å) and 6 Mo at 2.82 to 3.10 Å", "Mo": "5 P (2 at 2.50, 2 at 2.58 and 1 at 2.73 Å), 6 V at 2.82 to 3.10 Å and 4 Mo (2 at 2.86 and 2 at 3.25 Å)", "P": "4 V (2 at 2.32, 1 at 2.37 and 1 at 2.51 Å) and 5 Mo (2 at 2.50, 2 at 2.58 and 1 at 2.73 Å)"}, "lowest_mixture_of_other_formulas": [{"formula": "V12P7", "space_group": "P-6", "share_of_atoms": 0.528, "formation_energy_eV_per_atom": -0.916, "structure_is_from": "the Materials Project"}, {"formula": "Mo3P", "space_group": "I-42m", "share_of_atoms": 0.389, "formation_energy_eV_per_atom": -0.357, "structure_is_from": "the Materials Project"}, {"formula": "MoP", "space_group": "P-6m2", "share_of_atoms": 0.083, "formation_energy_eV_per_atom": -0.709, "structure_is_from": "the Materials Project"}], "energy_above_that_mixture_meV_per_atom": 32}, "structure": {"cell": {"a": 6.511, "b": 3.247, "c": 7.488}, "sites": [["V", "4c", 0.1366, 0.25, 0.0582], ["Mo", "4c", 0.028, 0.25, 0.6557], ["P", "4c", 0.2644, 0.25, 0.3544]], "relaxed_in": "r²SCAN", "before_relaxation": {"source": "a calculated one from the Alexandria database", "space_group": "Pnma", "cell": {"a": 6.577, "b": 3.248, "c": 7.527}, "sites": [["V", "4c", 0.1374, 0.25, 0.0586], ["Mo", "4c", 0.0268, 0.25, 0.6555], ["P", "4c", 0.2659, 0.25, 0.3536]]}}, "notes_on_the_results": {"notes": ["Through its 4 P, V shares edges with 2 V and 6 Mo, and corners with 8 V (V–P–V 89 to 136°) and 8 Mo. Through its 5 P, Mo shares edges with 6 V and 6 Mo, and corners with 8 V and 8 Mo (Mo–P–Mo 140 to 142°).", "No lower state came from starting with parallel or opposed spins. The first, coarse run had moments, which died in the relaxation."]}, "run_times": {"relaxation_and_ground_state": ["The learned potential PET-OMat, first guess at the structure, which DFT may not use (12 atoms): 12 s on 4 vCPUs (AMD EPYC).", "r²SCAN single point, 10 runs (12 atoms): from 10 s (192 k-points, light settings) to 31 s (192 k-points, spin-polarised, light settings) on 4 vCPUs (AMD EPYC), summing to 3.2 min.", "r²SCAN single point, 3 runs (spin-polarised, light settings): from 9 s (12 atoms, 192 k-points) to 22 s (24 atoms, 120 k-points) on 16 vCPUs (AMD EPYC), summing to 51 s.", "r²SCAN relaxation, 2 runs (12 atoms, 270 k-points, spin-polarised, 7 steps): 21 to 25 s each on 16 vCPUs (AMD EPYC).", "r²SCAN single point with band energies (12 atoms, 288 k-points, bands at 251 k-points): 12 s on 16 vCPUs (AMD EPYC).", "Together these used 43 vCPU-minutes."]}}